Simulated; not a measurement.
{"formula": "MgMn3Pt12", "space_group": "P4/mmm", "property": "magnetic ground state among collinear orders", "method": {"name": "r²SCAN", "program": "dft", "known_error": "On metals of V to Ni other than oxides and halides in our tests, it told rightly whether a magnet has a net moment or is an antiferromagnet in 82 of 96, made strong magnets' net moments 14% too large on average, and gave moments to 13 of 22 that have no magnetic order. Its competing phases and elements may have used any of our builds. Put on one zero, their energies agreed within 0.13 meV per atom in nine of ten, but about one magnetic run in fifty ended in another state."}, "notes": ["The moments are spins alone, and a site's is that within a sphere whose radius is about 0.4 of its atom's shortest bond.", "A label such as Mn1 counts that element's sites, in the structure's order.", "The values with spin–orbit coupling rest on a further run, with no atom moved and the spins started along c. All the others leave it out.", "The polarisation is averaged over about 0.1 eV.", "Moments that are too large can reverse the polarisation's sign, as they do in iron.", "In our tests r²SCAN made most magnetic metals' net moments too large, a few by over half. A weak moment can be several times too large, and even a large one may not be real."], "caution": "Some of these results are doubtful; see the notes after them.", "structure": {"cell": {"a": 3.911, "c": 15.679}, "sites": [["Mg", "1a", 0, 0, 0], ["Mn", "1b", 0, 0, 0.5], ["Mn", "2g", 0, 0, 0.2505], ["Pt", "1c", 0.5, 0.5, 0], ["Pt", "1d", 0.5, 0.5, 0.5], ["Pt", "2h", 0.5, 0.5, 0.2505], ["Pt", "4i", 0, 0.5, 0.1263], ["Pt", "4i", 0, 0.5, 0.3754]], "relaxed_in": "r²SCAN", "starting_structure": "a calculated one from the Alexandria database"}, "values": {"magnetic_order": "ferromagnetic", "kind_of_order_is_decided_in_this_method": true, "net_moment_μB_per_formula_unit": 13.51, "magnetisation_T": 0.66, "site_moments_μB": {"Mn1": 4.06, "Mn2": 4.06, "Pt2": 0.23, "Pt3": 0.15, "Pt4": 0.06, "Pt5": 0.2}, "spin_polarisation_at_fermi_level_percent": 16, "with_spin_orbit": {"sizes_of_spin_moments_μB": {"Mn": 4.05, "Pt": {"from": 0.02, "to": 0.19}}, "net_spin_moment_μB_per_formula_unit": 13.19}, "without_it_on_the_same_k_points": {"sizes_of_spin_moments_μB": {"Mn": 4.07, "Pt": {"from": 0.03, "to": 0.21}}, "net_spin_moment_μB_per_formula_unit": 13.29}, "list_of_orders": [{"order": "parallel spins", "energy_meV_per_magnetic_atom": 0}, {"order": "spins opposed in none of the Mn1–Mn1 pairs at 3.91 Å, none of the Mn1–Mn2 pairs at 3.91 Å and all of the Mn2–Mn2 pairs at 7.85 Å", "energy_meV_per_magnetic_atom": 5.1}, {"order": "spins opposed in 1/4 of the Mn1–Mn1 pairs at 3.91 Å, none of the Mn1–Mn2 pairs at 3.91 Å and none of the Mn2–Mn2 pairs at 7.85 Å", "energy_meV_per_magnetic_atom": 31}, {"order": "spins opposed in all of the Mn1–Mn1 pairs at 3.91 Å, none of the Mn1–Mn2 pairs at 3.91 Å and none of the Mn2–Mn2 pairs at 7.85 Å", "energy_meV_per_magnetic_atom": 60}]}, "ground_state": {"method": "r²SCAN", "program": "dft", "energy_above_hull_meV_per_atom": 0}, "notes_on_the_results": {"notes": ["By their coarse meshes of k-points, the list's energies can be several meV off.", "This is the lowest state found from 14 collinear starts. The list's distances and energies, per Mn, are from rougher runs with fewer k-points, on the structure relaxed from parallel spins. With the full k-points, and relaxed only where that promised a gain, the best other state lies 5.0 meV per Mn higher. The list leaves out further states, from +39 up."]}}